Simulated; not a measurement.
{"formula": "K4Ni3O6", "space_group": "P1", "property": "surface energy and band edges", "of": {"face": "(1 0 0)", "terminations": ["K, with K at 0.20 Å and O at 0.41 Å beneath it as cut", "K, with K at 0.11 Å and O at 0.40 Å beneath it as cut"]}, "method": {"name": "r²SCAN+U (U = 2.4 eV on Ni) on a slab", "program": "dft"}, "notes": ["The cut breaks 19.0 K–O (2.62 to 2.88 Å) bonds per nm², for the two new faces together.", "The slab's two sides differ, so its energy and stress are their means, and any pair of numbers is in the order of the terminations.", "With a U, the d or f electrons at a face may have several states, and no other was sought.", "The slab is bare and stoichiometric. A learned potential (PET-OMat) chose its cut.", "The remaining notes are on the crystal's structure and ground state.", "In our tests on oxides, the gap in r²SCAN with a U missed measured ones by 0.5 eV on average, and was about as often too wide as too narrow.", "r²SCAN+U can choose the wrong magnetic order, or give one to a crystal that really has none.", "With a U, an order of the d orbitals can distort a crystal far more than it really does."], "caution": "Some of these results are doubtful; see the notes after them.", "structure": {"cell": {"a": 5.387, "b": 5.428, "c": 7.769, "alpha": 89.03, "beta": 88.28, "gamma": 68.44}, "sites": [["K", "1a", 0, 0, 0], ["K", "1a", 0.0225, 0.0316, 0.5078], ["K", "1a", 0.6586, 0.672, 0.2611], ["K", "1a", 0.6993, 0.7037, 0.7784], ["Ni", "1a", 0.3012, 0.3093, 0.223], ["Ni", "1a", 0.3516, 0.3512, 0.8925], ["Ni", "1a", 0.375, 0.3902, 0.5608], ["O", "1a", 0.0801, 0.4804, 0.0439], ["O", "1a", 0.1285, 0.5504, 0.3958], ["O", "1a", 0.2178, 0.6254, 0.7295], ["O", "1a", 0.48, 0.0749, 0.0479], ["O", "1a", 0.5269, 0.1497, 0.4003], ["O", "1a", 0.6168, 0.2207, 0.7354]], "relaxed_in": "r²SCAN+U (U = 2.4 eV on Ni)", "starting_structure": "a calculated one from the Materials Project", "slab": {"atoms": 104, "thickness_A": 20.0, "surface_cell": {"a": 9.4, "b": 9.55, "gamma": 69.9}}}, "values": {"mean_surface_energy_J_per_m2": null, "ionisation_energy_eV": null, "electron_affinity_eV": null}, "ground_state": {"method": "r²SCAN+U", "program": "dft", "energy_above_hull_meV_per_atom": 1, "magnetic_order": "antiferromagnetic"}, "notes_on_the_results": {"notes": ["As cut, the slab has an electric field inside, from a polar cut or from charge that passes between its sides, and it wasn't relaxed. Another termination of this face needn't have one. Such a field tilts a slab's levels, and makes its energy depend on its thickness. So its figures are unreliable, and none is given as a value.", "The remaining notes are on the crystal's structure and ground state.", "The crystal's relaxation began in space group C2/m with 13 atoms in the primitive cell, and didn't keep that symmetry."], "on_the_method": {"known_error": "None applies, since it gives no value."}}, "run_times": {"this_property": ["The learned potential PET-OMat, first guess at the structure, which DFT may not use (26 atoms): 19 s on 4 vCPUs (AMD EPYC).", "The learned potential PET-OMat, screening and relaxations of candidate slabs, 4 runs: from 2.2 min (at most 96 atoms, 1 face) to 5.0 min (at most 96 atoms, 10 faces) on 16 vCPUs (AMD EPYC), summing to 14 min.", "r²SCAN+U single point, 6 runs (spin-polarised): from 42 s (26 atoms, 63 k-points) to 18 min (130 atoms, 9 k-points, cell with vacuum) on 16 vCPUs (Intel Xeon), summing to 36 min.", "r²SCAN+U single point with band energies, 2 runs (26 atoms, bands at 1 k-point, spin-polarised): 17 s (24 k-points) and 59 s (54 k-points) on 16 vCPUs (Intel Xeon).", "HSE06 single point with band energies (26 atoms, 24 k-points, bands at 1 k-point, spin-polarised): 2.5 min on 16 vCPUs (Intel Xeon).", "Together these used 14 vCPU-hours.", "These runs were for 3 cuts of its faces together."]}}